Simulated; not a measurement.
{"formula": "Ti6FeSn2", "space_group": "P-62m", "property": "Mössbauer parameters", "of": {"nucleus": "119Sn"}, "method": {"name": "r²SCAN", "program": "dft", "known_error": "In our tests its isomer shifts missed 27 measured ones by 0.12 mm/s on average, and its splittings were typically a quarter off, and too large for tin(II)."}, "notes": ["The parameters are for atoms at rest. Velocities are for the γ ray of 23.87 keV. The splitting has the sign of eQVzz, for the excited level's tabulated quadrupole moment Q of −132 mb (Stone, IAEA, INDC(NDS)-0833, 2021).", "The hyperfine field rests on the calculated magnetic order, leaves out its orbital and dipolar parts, and isn't given as a value. At Sb in Pd₂MnSb it was 15% too large (Phys. Rev. C 13, OSTI 7362589).", "The isomer shift is against CaSnO₃ or SnO₂, from the density at the nucleus by a straight line that is fitted to the measured shifts of 27 sites. How well it ranks similar crystals hasn't been tested.", "Spin–orbit coupling is left out, which can move the gradients at and beside Sn. In our tests it moved some heavy elements' by next to nothing, and Bi's in Bi₂Se₃ by over half.", "The gradients are those of the magnetic state, whose order, uneven filling of the orbitals or slight distortion can give a site a gradient or an asymmetry that the structure's symmetry forbids.", "The remaining notes are on the crystal's structure and ground state.", "r²SCAN puts the magnetic metals Cr, Fe and Co too low in energy beside many of their compounds, so one that has been made can seem unstable, most of all where that element is among its competing phases.", "r²SCAN can give a metal moments that are too large, or that the real one lacks, and can choose the wrong order."], "caution": "The crystal's structure or ground state is in some doubt; see the notes after the results.", "structure": {"cell": {"a": 7.562, "c": 3.187}, "sites": [["Ti", "3f", 0.3775, 0, 0], ["Ti", "3g", 0.7589, 0, 0.5], ["Fe", "1a", 0, 0, 0], ["Sn", "2d", "1/3", "2/3", 0.5]], "relaxed_in": "r²SCAN", "starting_structure": "a calculated one from the Open Quantum Materials Database"}, "values": {"sites": {"Sn": {"isomer_shift_mm_per_s": 1.73, "quadrupole_splitting_mm_per_s": -1.58, "Vzz_1e21_V_per_m2": 19.1, "asymmetry": 0.01, "Vzz_axis": "along c (towards a neighbouring Sn)", "contact_hyperfine_field_T": null}}}, "ground_state": {"method": "r²SCAN", "program": "dft", "energy_above_hull_meV_per_atom": 52, "magnetic_order": "ferrimagnetic"}, "notes_on_the_results": {"notes": ["At Sn the calculation gives a contact hyperfine field of −0.1 to +0.4 T, counted as positive along the crystal's net spin moment.", "By Löwdin's projections, Sn's valence shell holds 1.41 s and 3.32 p electrons, of which the p orbital along the axis of Vzz holds 0.92 electrons, and the two across it 1.20 each on average. These counts move charge from anions to cations, so they compare only between sites with like neighbours, and to about 0.03 electron. In our tests such counts followed large changes of a gradient, but not always those of about 10%. In a few test crystals an s electron was worth about +3.6 mm/s of shift, and a p electron −0.4.", "The remaining notes are on the crystal's structure and ground state.", "In its magnetic order, a distortion shifts atoms by up to 0.03 Å, which is averaged out in the structure that is given."]}, "run_times": {"this_property": ["r²SCAN single point with electric field gradients, 2 runs (36 atoms, spin-polarised): 5.9 min (80 k-points) and 14 min (160 k-points) on 16 vCPUs (AMD EPYC).", "r²SCAN single point (36 atoms, 189 k-points, spin-polarised): 14 min on 16 vCPUs (AMD EPYC).", "Together these used 9.1 vCPU-hours."]}}